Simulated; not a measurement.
{"formula": "Ag8Cr3O12I2", "space_group": "P6_3/m", "property": "effective masses", "method": {"name": "r²SCAN without spin–orbit coupling or phonons, as the bare bands' conductivity masses, averaged over each edge's carriers at 300 K", "program": "The DFT code and BoltzTraP2 26.3.1"}, "notes": ["A carrier's mass is the harmonic mean over directions.", "The distance to the next band is the least at one k-point, among the states within 0.1 eV of the edge.", "Spin–orbit coupling on its heavy atoms can change the masses markedly.", "The remaining notes are on the crystal's structure and ground state.", "The gap in r²SCAN is typically 20 to 30% too narrow, by our tests."], "caution": "Some of these results are doubtful; see the notes after them.", "values": {"electron_mass_mₑ": 5.3, "electron_masses_by_direction_mₑ": {"in the ab plane": 4.5, "along c": 8.2}, "electron_density_of_states_mass_mₑ": 8.1, "effective_density_of_conduction_states_at_300_K_per_cm3": 5.8e+20, "conduction_bottom_at": "M", "distance_to_the_next_conduction_band_eV": 0.0, "hole_mass_mₑ": 2.3, "hole_masses_by_direction_mₑ": {"in the ab plane": 2.4, "along c": 2.3}, "hole_density_of_states_mass_mₑ": 3.7, "effective_density_of_valence_states_at_300_K_per_cm3": 1.8e+20, "valence_top_at": "M", "distance_to_the_next_valence_band_eV": 0.0}, "structure": {"cell": {"a": 9.418, "c": 10.203}, "sites": [["Ag", "2b", 0, 0, 0], ["Ag", "2c", "1/3", "2/3", 0.25], ["Ag", "12i", -0.0035, 0.3691, 0.5741], ["Cr", "6h", 0.0022, 0.2815, 0.25], ["I", "4f", "1/3", "2/3", 0.5247], ["O", "6h", 0.0402, 0.4742, 0.25], ["O", "6h", 0.3484, 0.1949, 0.25], ["O", "12i", 0.083, 0.253, 0.1146]], "relaxed_in": "r²SCAN", "starting_structure": "a calculated one from the Materials Project"}, "ground_state": {"method": "r²SCAN", "program": "dft", "energy_above_hull_meV_per_atom": 0, "magnetic_order": "none"}, "notes_on_the_results": {"on_the_method": {"known_error": "We have no test on bands as narrow as its electrons', whose masses depend strongly on the functional, and whose real carriers often hop as small polarons, while in our tests the holes' masses of nine semiconductors were 13% off HSE06's."}}, "run_times": {"this_property": ["r²SCAN single point with band energies, 7 runs (50 atoms, 3×3×3 k-mesh): from 33 s (bands at 15 k-points) to 6.1 min (bands at 160 k-points) on 16 vCPUs (Intel Xeon), summing to 21 min.", "BoltzTraP2, band interpolation and Boltzmann transport (50 atoms, 20 bands, 241 irreducible k-points): 6 s on 4 vCPUs (AMD EPYC).", "Together these used 5.5 vCPU-hours."]}}